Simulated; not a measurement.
{"property": "adsorption energy", "adsorbate": "AsH3", "adsorbate_name": "arsine", "adsorbate_formula": "H3As", "surface": "bare W(110)", "series": ["Adsorption of the hydrides of Ge, As, Se and Br on bare W(110), changing the element", "Adsorption of the hydrides of group 15 on bare W(110), changing the element", "Adsorption of the compounds MH3 on bare W(110), changing the central atom M", "Adsorption of AsH3 on the close-packed faces of bare metals, changing the metal", "Adsorption of AsH3 on the metals, nitrides and oxides that meet in selective deposition, changing the surface"], "definition": "The energy of the slab with one adsorbate, less those of the relaxed clean slab and the free adsorbate, so that a negative one means binding. It has no zero-point, thermal or spin–orbit term.", "method": "Plane-wave PAW DFT, with a dipole correction and Gaussian smearing of 0.2 eV, extrapolated to none. r²SCAN+rVV10 relaxed the slabs at a cutoff of 570 eV with a Γ-centred 3×3 mesh. rev-vdW-DF2, vdW-DF2 and RPBE each relaxed the lowest structure and its references again, with no search of its own (so a looser form may be lower in it) and with the slab scaled to its own lattice, at 510 eV (570 for vdW-DF2). The free adsorbate is in a box, at Γ with 0.01 eV of smearing. The DFT code's cutoffs are the middle of a smooth edge, and its single points have its search for lower electronic states. The slab's runs have no spin.", "slab": "The slab was cut from the bulk crystal, with 4 atomic layers. The lowest 2 are held at the bulk's places. Its cell has 64 W, and one adsorbate on one side, which is 0.88 per nm².", "search": "The learned potential PET-MAD with D3 and another learned potential proposed poses from 208 starts and 48 further moves. DFT took a few steps in 13 trials, and went on to relax 6. The search was for the whole molecule, and didn't look for its reactions, whose products may lie much lower. Starts were put in contact, so a barrier may lie between the gas and a structure here.", "known_errors": "Against 16 measured energies of NH₃ and small organic molecules on Cu, Ag, Au and Pt, r²SCAN+rVV10 failed our check. It missed them by 0.22 eV on average (31% of their mean), always binding too strongly, and changes between like cases by 0.22 eV (42%). The other methods' errors in the energies were 11% in rev-vdW-DF2, 34% in vdW-DF2 and 55% in RPBE (4 cases). None of those adsorbates had As. Against the RPA on its own structures, on Cu, Ru, Mo and TiN, r²SCAN+rVV10 bound molecules more strongly by 0.42 eV on average (44%, in 38 cases), and atoms and radicals by 0.45 eV (12%, in 17). rev-vdW-DF2 did so by 21% and 13%. In 70 random cases, two searches that were at least as thorough as this one differed by over 0.05 eV in five (by up to 1.2 eV, or about 50%), and in a sixth only one of them found a minimum with the molecule whole. So a lower structure is missed in a few per cent or more. In 25 cases, 1.3 to 2 times the area moved the energy by 0.02 eV on average (1%), and 0.19 at most. On ten metallic faces two more held layers moved CO's and O's energies by 0.06 eV on average (2%), and by 0.13 at most.", "adsorption_energy_eV": {"r²SCAN+rVV10": -1.26, "rev-vdW-DF2": -1.08, "vdW-DF2": -0.65, "RPBE": -0.64}, "agreement": "The 4 functionals agree on the sign. They span 0.62 eV, or 49% of r²SCAN+rVV10's value.", "lower_product_from_another_start": {"about": "So in r²SCAN+rVV10 the whole adsorbate is at best metastable. The barrier to this wasn't calculated and may be high, and other products may lie lower.", "binding": "It is split into As (bonded to the surface's W) and 3 × H (bonded to the surface's W). Within the adsorbate 3 As–H bonds opened.", "energy_from_the_same_zero_eV": {"r²SCAN+rVV10": -5.68, "rev-vdW-DF2": -5.05, "vdW-DF2": -3.96, "RPBE": -4.43}}, "log10_of_the_desorption_rate_per_s": {"about": "Only an estimate, which takes the binding energy for the barrier. Its prefactor of 1e15 per second is assumed, and could be off by two or three powers of ten. Each 0.1 eV of error in the energy is about another, and r²SCAN+rVV10 mostly binds too strongly, so the true rate is probably higher, and may lie outside the range. A reaction may come first.", "150 °C": {"r²SCAN+rVV10": 0, "range_over_the_functionals": [0, 7]}, "300 °C": {"r²SCAN+rVV10": 4, "range_over_the_functionals": [4, 9]}}, "in_r²SCAN+rVV10": {"geometry": {"about": "A bond here is a distance within 0.4 Å of the sum of two covalent radii, or 0.3 Å with H.", "binding": "Its As is bonded to 1 W of the surface.", "bonds_to_the_surface": {"adsorbate As (which had bonds to 3 H) to surface W": {"ang": [2.59], "bond_index_ICOBI": [0.51]}}, "height_of_its_lowest_As_over_the_outermost_W_ang": 2.65, "its_most_changed_bonds_free_and_adsorbed_ang": {"As–H": [[1.516, 1.51], [1.516, 1.51], [1.516, 1.513]]}, "angles_free_and_adsorbed_deg": {"at its bonded As": [[91.4, 91.4, 91.5], [96.8, 96.9, 97.0]]}, "largest_move_in_the_slab_but_for_H_ang": {"W": 0.08}, "shortest_distance_to_its_periodic_images_ang": 8.7}, "parts_of_the_energy_eV": {"straining_the_slab": 0.06, "straining_the_adsorbate": 0.05, "joining_the_two_in_those_shapes": -1.37}, "rVV10's_term_within_the_whole_eV": -0.25, "bader_charges_e": {"net_on_the_adsorbate's_atoms": 0.02, "at_its_closest_bonds_before_and_after": {"adsorbate As (which had bonds to 3 H)": [0.75, 0.7], "surface W": [-0.06, 0.07]}}, "dipole_of_the_free_adsorbate_debye": 0.24, "work_function_clean_and_covered_eV": [4.99, 4.44], "d_band_centre_of_the_clean_site_from_the_fermi_level_eV": {"W": 0.0}, "vibrations": {"about": "Harmonic and unscaled. The slab is fixed but for atoms bonded to the adsorbate (unless 6.5 or more times as heavy as their partner), so some modes are partly the slab's. The zero-point change is with all of it fixed. The adsorbed list has only modes with over 12% of their kinetic energy on the adsorbate. Modes against the surface are rough, and those under 100 cm⁻¹ aren't listed.", "free_per_cm": [2204, 2204, 2187, 1021, 1020, 929], "adsorbed_per_cm": [2187, 2185, 2167, 988, 986, 908, 444, 430, 204, 102], "change_of_zero_point_energy_on_adsorption_eV": 0.06}, "structure": {"about": "In Å, from the slab's nearest atom, with z along the outward normal.", "cell_ang": [[10.951, 0.0, 0.0], [-3.65, 10.325, 0.0], [0.0, 0.0, 24.0]], "adsorbate": ["As 0.13 -0.11 2.58", "H -0.93 0.56 3.43", "H 0.11 -1.44 3.29", "H 1.33 0.46 3.31"], "nearest_atoms_of_the_slab": ["W 0.00 0.00 0.00", "W 0.92 -2.60 -0.08", "W 2.76 0.00 -0.08", "W -2.75 0.00 -0.08", "W -0.91 2.59 -0.08", "W 1.83 2.58 -0.09", "W -1.82 -2.59 -0.09", "W -3.65 2.58 -0.08", "W 3.65 -2.58 -0.07", "W -0.91 -1.30 -2.25"]}}, "as_the_other_functionals_relaxed_it": {"rev-vdW-DF2": {"lattice_longer_by_percent": 0.3, "bond_from_its_As_to_W_ang": 2.61}, "vdW-DF2": {"lattice_longer_by_percent": 2.7, "bond_from_its_As_to_W_ang": 2.73}, "RPBE": {"lattice_longer_by_percent": 1.1, "bond_from_its_As_to_W_ang": 2.64}}, "orbital_levels_from_the_vacuum_eV": {"about": "An empty level within 1.2 eV of the vacuum is left out.", "r²SCAN+rVV10": {"free_adsorbate": {"highest_filled": -7.06}}}, "runs_below": "They are those on the slab with its adsorbate, and any that ran out of memory. The references' had like inputs, and are left out with their warnings. The first steps were stopped after six on purpose, which the DFT code can call a failure.", "run_times": ["relaxations with a learned potential, and not DFT (68 atoms): 19 s on one shared H100.", "search for poses with the learned potential PET-MAD-S 1.6.0 and D3 (68 atoms): 534 s on 16 vCPUs (Intel Xeon).", "r²SCAN+rVV10 first steps from several poses in the DFT code, 4 runs (68 atoms): 560 to 1,900 s each on 8 vCPUs (AMD EPYC).", "r²SCAN+rVV10 relaxation, 4 runs (68 atoms): 294 to 1,450 s each on 8 vCPUs (AMD EPYC, Intel Xeon).", "r²SCAN+rVV10 forces at displaced structures, for vibrations, in the DFT code (68 atoms): 4,560 s on 8 vCPUs (AMD EPYC).", "r²SCAN+rVV10 single point, 3 runs (68 atoms): 271 to 475 s each on 8 vCPUs (AMD EPYC).", "rev-vdW-DF2 relaxation, 2 runs (68 atoms): 164 to 206 s each on 8 vCPUs (AMD EPYC).", "rev-vdW-DF2 single point, 2 runs (68 atoms): 75 to 106 s each on 8 vCPUs (AMD EPYC).", "vdW-DF2 relaxation, 2 runs (68 atoms): 276 to 285 s each on 8 vCPUs (AMD EPYC).", "vdW-DF2 single point, 2 runs (68 atoms): 86 to 206 s each on 8 vCPUs (AMD EPYC).", "RPBE relaxation, 2 runs (68 atoms): 177 to 256 s each on 8 vCPUs (AMD EPYC).", "RPBE single point, 2 runs (68 atoms): 79 to 110 s each on 8 vCPUs (AMD EPYC)."]}